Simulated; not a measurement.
{"material": "P-3m1 Mg(OH)₂(0001) on Fm-3m TaN(100)", "what": "A dielectric film's permittivity, and the inverse capacitance of its ideal interface, calculated in r²SCAN+rVV10", "check_against_measurements": "The interface capacitance from this method failed its check against measurements, so it is only an ideal, abrupt interface's and shouldn't be taken for a real device's. On six measured capacitors it did worse than guessing, being about 60 m²/F too low for two of amorphous Al₂O₃, for which sapphire stood in, and from 7 too low to 9 too high for the others. The permittivities were far better than guessing, but also missed the bars that were set beforehand: the static one through a few crystals with soft modes, and the electronic one narrowly.", "cell": {"method": "Both lattices are from r²SCAN+rVV10 in VASP, and the electrode is strained to fit the film. This is the pair's smallest fit, whose faces needn't be those that would grow. The learned potential PET-MAD, with D3's dispersion, relaxed 32 placings and chose the endings and how the two lie. r²SCAN+rVV10 in our DFT code then relaxed the stack to 0.01 eV/Å, within any symmetry that it nearly had, and with the electrode's last 3 Å held where that potential left it. The DFT runs have no spin. It wasn't searched for unstable modes, and nothing tests whether the two would react.", "film": {"bulk_lattice_lengths_A": [3.12, 3.12, 4.574], "atoms": 150, "thickness_between_outer_atoms_A": 22.7, "plane_at_the_interface_before_relaxing": "6 H"}, "electrode": {"bulk_lattice_lengths_A": [4.389, 4.389, 4.389], "atoms": 50, "thickness_between_outer_atoms_A": 9.1, "plane_at_the_interface_before_relaxing": "5 Ta and 5 N", "strain_in_the_plane": "+4.5% and +0.5%"}, "shortest_distance_across": "1.78 Å, from the electrode's N to the film's H"}, "with_frozen_ions": {"method": "r²SCAN+rVV10, with electrons and then holes drawn in by a charged sheet over the film. The ions are frozen.", "program": "our DFT code", "no_value": "The gate changed the filling of the film's own levels by more than our limit, which is 2% of the added carriers, with both electrons and holes. That says nothing of a real stack's leakage, since this functional's gaps are too narrow and the levels may belong to the film's cut faces."}, "bulk_crystal": {"method": "The dielectric response of the film's bulk crystal in r²SCAN+rVV10, along the film's normal, at 0 K and in a fixed cell", "program": "our DFT code", "known_error": "Against measurements, the electronic value was 5% too high on average (41 crystals). The static one was a median of 5% off (43), but up to 60% too high where a mode is soft, and over three times too high in rutile.", "pressure_at_this_lattice_GPa": 1.1, "static_permittivity": 4.1, "electronic_permittivity": 2.56}, "structure": {"about": "As relaxed above. The first 150 atoms are the film's.", "cell_in_the_plane_A": [[3.12, 0.0], [0.0, 16.211]], "symbols": "H O Mg O H H O Mg O H H O Mg O H H O Mg O H H O Mg O H H O Mg O H H O Mg O H H O Mg O H H O Mg O H H O Mg O H H O Mg O H H O Mg O H H O Mg O H H O Mg O H H O Mg O H H O Mg O H H O Mg O H H O Mg O H H O Mg O H H O Mg O H H O Mg O H H O Mg O H H O Mg O H H O Mg O H H O Mg O H H O Mg O H H O Mg O H H O Mg O H H O Mg O H H O Mg O H Ta N Ta N Ta N Ta N Ta N Ta N Ta N Ta N Ta N Ta N Ta N Ta N Ta N Ta N Ta N Ta N Ta N Ta N Ta N Ta N Ta N Ta N Ta N Ta N Ta N", "positions_A": "1.35 0.80 39.09; 1.35 0.80 38.14; -0.21 16.11 37.11; -0.21 1.70 36.07; -0.21 1.70 35.10; 1.35 0.80 34.48; 1.35 0.80 33.52; -0.21 -0.10 32.48; -0.21 1.70 31.44; -0.21 1.70 30.48; 1.35 0.79 29.85; 1.35 0.79 28.89; -0.21 -0.10 27.85; -0.21 1.70 26.82; -0.22 1.70 25.86; 1.34 0.76 25.23; 1.34 0.77 24.27; -0.21 -0.11 23.21; -0.22 1.70 22.22; 2.87 1.80 21.26; 1.25 0.72 20.70; 1.24 0.74 19.74; 2.77 -0.02 18.74; 2.87 1.70 17.72; -0.03 1.49 16.79; -0.21 3.50 39.09; -0.21 3.50 38.14; 1.35 2.60 37.11; 1.35 4.40 36.07; 1.35 4.40 35.11; 2.91 3.50 34.48; 2.91 3.50 33.52; 1.35 2.60 32.48; 1.35 4.40 31.44; 1.35 4.40 30.48; 2.91 3.49 29.86; 2.91 3.50 28.90; 1.35 2.60 27.86; 1.35 4.40 26.83; 1.34 4.41 25.87; 2.90 3.50 25.28; 2.90 3.50 24.31; 1.34 2.60 23.27; 1.34 4.40 22.24; 1.31 4.45 21.28; 2.85 3.57 20.73; 2.86 3.48 19.78; 1.30 2.65 18.72; 1.32 4.40 17.68; 1.10 4.23 16.75; 1.35 6.20 39.09; 1.35 6.20 38.14; -0.21 5.30 37.11; -0.21 7.10 36.07; -0.21 7.10 35.11; 1.35 6.20 34.48; 1.35 6.20 33.52; -0.21 5.30 32.48; -0.21 7.10 31.44; -0.21 7.10 30.48; 1.35 6.21 29.87; 1.35 6.20 28.91; -0.21 5.30 27.87; -0.21 7.11 26.83; -0.21 7.11 25.87; 1.35 6.23 25.27; 1.35 6.22 24.31; -0.21 5.31 23.28; -0.21 7.11 22.22; -0.17 7.11 21.26; 1.40 6.23 20.71; 1.35 6.20 19.76; 2.89 5.31 18.68; 2.92 7.08 17.69; 0.09 7.03 16.76; -0.21 8.90 39.09; -0.21 8.90 38.14; 1.35 8.00 37.11; 1.35 9.80 36.07; 1.35 9.80 35.11; -0.21 8.90 34.48; -0.21 8.90 33.52; 1.35 8.00 32.48; 1.35 9.80 31.44; 1.35 9.81 30.48; -0.21 8.91 29.86; -0.21 8.91 28.90; 1.35 8.01 27.87; 1.35 9.81 26.82; 1.35 9.81 25.86; -0.21 8.93 25.24; -0.21 8.92 24.28; 1.35 8.01 23.25; 1.35 9.82 22.18; 1.34 9.80 21.22; 2.90 8.98 20.63; -0.20 8.97 19.67; 1.36 8.00 18.64; 1.40 9.74 17.54; 1.16 9.89 16.61; 1.35 11.61 39.09; 1.35 11.61 38.14; -0.21 10.70 37.11; -0.21 12.51 36.07; -0.21 12.51 35.10; 1.35 11.61 34.48; 1.35 11.61 33.52; -0.21 10.70 32.48; -0.21 12.51 31.44; -0.21 12.51 30.48; 1.35 11.61 29.85; 1.35 11.61 28.89; -0.21 10.71 27.86; -0.21 12.50 26.81; -0.21 12.49 25.85; 1.35 11.63 25.20; 1.35 11.62 24.24; -0.21 10.71 23.22; -0.20 12.50 22.13; -0.22 12.39 21.18; 1.37 11.73 20.35; 1.39 11.71 19.39; -0.17 10.67 18.45; -0.25 12.48 17.12; 0.10 13.05 16.40; -0.21 14.31 39.09; -0.21 14.31 38.14; 1.35 13.41 37.11; 1.35 15.21 36.07; 1.35 15.21 35.10; -0.21 14.31 34.48; -0.21 14.31 33.52; 1.35 13.41 32.48; 1.35 15.21 31.44; 1.35 15.20 30.48; -0.21 14.31 29.85; -0.21 14.30 28.89; 1.35 13.41 27.85; 1.35 15.20 26.81; 1.35 15.19 25.84; -0.20 14.28 25.19; -0.21 14.29 24.23; 1.35 13.40 23.19; 1.35 15.20 22.16; 1.39 15.15 21.20; -0.08 14.11 20.27; -0.14 14.29 19.32; 1.41 13.40 18.25; 1.70 15.23 17.15; 0.98 15.82 16.86; 2.19 2.14 6.30; 0.63 0.55 6.00; 0.62 0.79 8.25; 2.18 2.44 8.35; 2.17 2.07 10.39; 0.62 0.55 10.56; 0.62 0.76 12.84; 2.20 2.35 12.55; 1.98 2.16 14.65; 0.42 0.68 15.15; 2.19 15.11 6.30; 0.63 13.52 6.00; 0.62 13.75 8.25; 2.18 15.41 8.35; 2.16 15.06 10.56; 0.61 13.46 10.37; 0.58 13.82 12.52; 2.16 15.39 12.71; 1.97 15.33 14.77; 0.49 13.72 14.73; 2.19 11.87 6.30; 0.63 10.27 6.00; 0.62 10.51 8.25; 2.18 12.17 8.35; 2.17 11.85 10.46; 0.61 10.27 10.50; 0.64 10.57 12.73; 2.18 12.17 12.56; 2.32 11.78 14.63; 0.69 10.18 14.92; 2.19 8.63 6.30; 0.63 7.03 6.00; 0.62 7.27 8.25; 2.18 8.93 8.35; 2.18 8.59 10.44; 0.62 7.02 10.49; 0.64 7.28 12.70; 2.20 8.91 12.55; 2.26 8.53 14.62; 0.70 7.01 15.00; 2.19 5.38 6.30; 0.63 3.79 6.00; 0.62 4.03 8.25; 2.18 5.69 8.35; 2.18 5.29 10.50; 0.61 3.69 10.40; 0.66 3.99 12.55; 2.21 5.63 12.59; 2.26 5.50 14.58; 0.65 3.92 14.83"}, "run_times": ["structure search with the learned potential PET-MAD and D3 (200 atoms): 689 s on 16 vCPUs (AMD EPYC).", "r²SCAN+rVV10 relaxation of the stack in our DFT code (200 atoms): 1,004 s on 32 vCPUs (AMD EPYC).", "r²SCAN+rVV10 gating of the stack with frozen ions in our DFT code, 2 runs (200 atoms): 853 to 1,179 s each on 16 vCPUs (AMD EPYC).", "r²SCAN+rVV10 dielectric response of the bulk crystal in our DFT code (5 atoms): 28 s on 16 vCPUs (AMD EPYC)."]}